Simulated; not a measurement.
{"formula": "La2PdZn7", "space_group": "P-4m2", "property": "relaxed structure and formation energy", "method": {"name": "r²SCAN", "program": "dft", "known_error": "On alloys and other crystals with few anions or none in our tests, it missed measured formation enthalpies by 0.05 eV per atom and volumes by 1.5% on average. Its competing phases and elements may have used any of our builds. Put on one zero, their energies agreed within 0.13 meV per atom in nine of ten, but about one magnetic run in fifty ended in another state."}, "notes": ["A learned potential took the relaxation's first steps, and DFT finished it. No distortion of lower symmetry was looked for, except any that an order of spins or orbitals brings, so the crystal may be unstable against one.", "The hull is built from a list of measured and predicted phases of these elements, in the same method. Most of those were relaxed by a learned potential and then loosely by DFT, which in a few left the potential's cell as it was.", "In our tests the cohesive energies of 22 transition metals missed by 0.4 eV per atom on average, and a compound carries its elements' errors in proportion.", "The states at the Fermi level are averaged over about 0.1 eV.", "A label such as Zn1 counts that element's sites, in the structure's order.", "The formation energy is relative to double hcp La, fcc Pd (ferromagnetic in r²SCAN, unlike the real metal; the moments lower that metal by about 10 meV per Pd atom) and hcp Zn.", "Our list of phases has no other structure of this formula, so none was compared."], "values": {"formation_energy_eV_per_atom": -0.428, "energy_above_hull_meV_per_atom": 31, "cohesive_energy_eV_per_atom": 2.65, "band_gap_eV": 0.0, "states_at_fermi_level_per_eV_per_atom": 0.62, "unenhanced_sommerfeld_coefficient_mJ_per_K2_per_mol_of_atoms": 1.46, "density_g_per_cm3": 7.23, "volume_Å3_per_atom": 19.34, "magnetic_order": "none", "dimensions_of_bonding": 3, "is_polar": false, "nearest_neighbours_Å": {"Zn–Zn": 2.47, "Pd–Zn": 2.54, "La–Pd": 3.3}, "neighbours": {"La": "2 Pd at 3.30 Å and 14 Zn (2 at 3.30, 4 at 3.33 and 8 at 3.36 Å)", "Pd": "8 Zn (4 at 2.54 and 4 at 3.11 Å) and 4 La at 3.30 Å", "Zn1": "4 Zn at 2.54 Å, 4 Pd at 3.11 Å and 4 La at 3.30 Å [distorted cuboctahedron]", "Zn2 and Zn3": "8 Zn (4 at 2.54 and 4 at 3.11 Å) and 4 La at 3.36 Å", "Zn4": "5 Zn (1 at 2.47 and 4 at 2.54 Å) and 4 La at 3.36 Å", "Zn5": "3 Zn (1 at 2.47 and 2 at 2.54 Å), 2 Pd at 2.54 Å and 4 La at 3.33 Å"}, "lowest_mixture_of_other_formulas": [{"formula": "LaZn4", "space_group": "Cmcm", "share_of_atoms": 0.667, "formation_energy_eV_per_atom": -0.372, "structure_is_from": "the Materials Project"}, {"formula": "LaPd2Zn3", "space_group": "P6/mmm", "share_of_atoms": 0.2, "formation_energy_eV_per_atom": -0.64, "structure_is_by_analogy": true}, {"formula": "LaPdZn2", "space_group": "Cmcm", "share_of_atoms": 0.133, "formation_energy_eV_per_atom": -0.618, "structure_is_by_analogy": true}], "energy_above_that_mixture_meV_per_atom": 31}, "structure": {"cell": {"a": 4.395, "c": 10.011}, "sites": [["La", "2g", 0, 0.5, 0.2457], ["Pd", "1a", 0, 0, 0], ["Zn", "1b", 0.5, 0.5, 0], ["Zn", "1c", 0.5, 0.5, 0.5], ["Zn", "1d", 0, 0, 0.5], ["Zn", "2g", 0, 0.5, 0.6274], ["Zn", "2g", 0, 0.5, 0.8738]], "relaxed_in": "r²SCAN", "before_relaxation": {"source": "a calculated one from the Alexandria database", "space_group": "P-4m2", "cell": {"a": 4.404, "c": 10.228}, "sites": [["La", "2g", 0, 0.5, 0.2477], ["Pd", "1a", 0, 0, 0], ["Zn", "1b", 0.5, 0.5, 0], ["Zn", "1c", 0.5, 0.5, 0.5], ["Zn", "1d", 0, 0, 0.5], ["Zn", "2g", 0, 0.5, 0.6281], ["Zn", "2g", 0, 0.5, 0.871]]}}, "notes_on_the_results": {"notes": ["No lower state came from starting with parallel or opposed spins."]}, "run_times": {"relaxation_and_ground_state": ["The learned potential PET-MAD, first guess at the structure, which DFT may not use (10 atoms): 10 s on 4 vCPUs (AMD EPYC).", "r²SCAN single point, 8 runs (10 atoms): from 16 s (196 k-points, light settings) to 53 s (192 k-points, spin-polarised, light settings) on 4 vCPUs (Intel Xeon), summing to 4.1 min.", "r²SCAN single point, 4 runs (20 atoms, spin-polarised, light settings): from 31 s (98 k-points) to 57 s (96 k-points) on 16 vCPUs (Intel Xeon), summing to 3.1 min.", "r²SCAN relaxation (10 atoms, 196 k-points, 5 steps): 42 s on 4 vCPUs (Intel Xeon).", "r²SCAN single point with band energies (10 atoms, 256 k-points, bands at 126 k-points): 43 s on 16 vCPUs (Intel Xeon).", "Together these used 81 vCPU-minutes."]}}